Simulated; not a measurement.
{"formula": "La2Ir9Al16", "space_group": "Immm", "property": "electric field gradients and quadrupole couplings", "method": {"name": "r²SCAN", "program": "dft", "known_error": "These runs use's own PAW data, which differ from the ground state's."}, "notes": ["The gradients are for atoms at rest. Vzz is the tensor's principal value of largest size. A coupling is the size of eQVzz/h, for the isotope's tabulated quadrupole moment Q (Stone, IAEA, INDC(NDS)-0833, 2021). A site's number counts its element's sites in the structure's order.", "Spin–orbit coupling is left out, which can move the gradients at and beside Ir. In our tests it moved some heavy elements' by next to nothing, and Bi's in Bi₂Se₃ by over half."], "caution": "Some of these results are doubtful; see the notes after them.", "structure": {"cell": {"a": 4.127, "b": 11.29, "c": 18.817}, "sites": [["La", "4i", 0, 0, 0.2341], ["Ir", "2a", 0, 0, 0], ["Ir", "4h", 0, 0.2899, 0.5], ["Ir", "4j", 0.5, 0, 0.3827], ["Ir", "8l", 0, 0.3166, 0.339], ["Al", "4g", 0, 0.3802, 0], ["Al", "4j", 0.5, 0, 0.0823], ["Al", "8l", 0, 0.1248, 0.4003], ["Al", "8l", 0, 0.1734, 0.0836], ["Al", "8l", 0, 0.3053, 0.2044]], "relaxed_in": "r²SCAN", "starting_structure": "a guess, made by putting other elements into another crystal's structure, and relaxing or resizing it with learned potentials"}, "values": {"sites": {"La": {"Vzz_1e21_V_per_m2": -10.3, "asymmetry": 0.32, "isotope": "139La", "quadrupole_coupling_size_MHz": 51.5, "highest_NQR_line_MHz": 10.9}, "Ir1": {"Vzz_1e21_V_per_m2": 9.33, "asymmetry": 0.06, "Vzz_axis": "along b", "isotope": "191Ir", "quadrupole_coupling_size_MHz": 184, "highest_NQR_line_MHz": 92.1}, "Ir2": {"Vzz_1e21_V_per_m2": -11.0, "asymmetry": 0.18, "Vzz_axis": "along c", "isotope": "191Ir", "quadrupole_coupling_size_MHz": 217, "highest_NQR_line_MHz": 109}, "Ir3": {"Vzz_1e21_V_per_m2": -15.4, "asymmetry": 0.38, "Vzz_axis": "along c", "isotope": "191Ir", "quadrupole_coupling_size_MHz": 304, "highest_NQR_line_MHz": 156}, "Ir4": {"Vzz_1e21_V_per_m2": 9.59, "asymmetry": 1.0, "isotope": "191Ir", "quadrupole_coupling_size_MHz": 189, "highest_NQR_line_MHz": 109}, "Al1": {"Vzz_1e21_V_per_m2": -3.04, "asymmetry": 0.69, "isotope": "27Al", "quadrupole_coupling_size_MHz": 10.8, "highest_NQR_line_MHz": 3.0}, "Al2": {"Vzz_1e21_V_per_m2": -0.77, "asymmetry": 0.91, "isotope": "27Al", "quadrupole_coupling_size_MHz": 2.75, "highest_NQR_line_MHz": 0.738}, "Al3": {"Vzz_1e21_V_per_m2": 2.21, "asymmetry": 0.66, "isotope": "27Al", "quadrupole_coupling_size_MHz": 7.84, "highest_NQR_line_MHz": 2.2}, "Al4": {"Vzz_1e21_V_per_m2": 3.98, "asymmetry": 0.27, "isotope": "27Al", "quadrupole_coupling_size_MHz": 14.1, "highest_NQR_line_MHz": 4.17}, "Al5": {"Vzz_1e21_V_per_m2": -1.67, "asymmetry": 0.46, "isotope": "27Al", "quadrupole_coupling_size_MHz": 5.92, "highest_NQR_line_MHz": 1.71}}}, "ground_state": {"method": "r²SCAN", "program": "dft", "energy_above_hull_meV_per_atom": 2, "magnetic_order": "none"}, "notes_on_the_results": {"notes": ["At Ir4, a coarser mesh of k-points changes the gradient by 8%.", "By Löwdin's projections in the DFT code, Ir2's d orbitals hold 8.16 electrons, and dxy + dx²−y² − (dxz + dyz)/2 − dz² is −0.02, with z along the axis of Vzz; Ir3's d orbitals hold 8.21 electrons, and dxy + dx²−y² − (dxz + dyz)/2 − dz² is +0.03, with z along the axis of Vzz; Ir4's d orbitals hold 8.25 electrons, and dxy + dx²−y² − (dxz + dyz)/2 − dz² is −0.03, with z along the axis of Vzz. These counts move charge from anions to cations, so they compare only between sites with like neighbours, and to about 0.03 electron. A positive imbalance makes Vzz more positive, but uneven p orbitals, which aren't counted, often outweigh it.", "The gradient at Ir1, Ir2, Ir3 and Ir4 is less sure than the known error says.", "At La, Al1, Al2, Al3, Al4 and Al5, a coarser mesh of k-points may change the gradient by up to a quarter, or by 0.04 × 10²¹ V/m² where it is small.", "Where the asymmetry is near 1, Vzz's sign and axis say little."]}, "run_times": {"this_property": ["r²SCAN single point with electric field gradients (27 atoms, 216 k-points): 53 s on 4 vCPUs (Intel Xeon).", "r²SCAN single point with electric field gradients on a coarser k-mesh as a check (27 atoms, 144 k-points): 49 s on 4 vCPUs (Intel Xeon).", "r²SCAN single point (27 atoms, 216 k-points): 26 s on 16 vCPUs (AMD EPYC).", "Together these used 14 vCPU-minutes."]}}